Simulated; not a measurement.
{"formula": "BaPtSi", "space_group": "P2_13", "property": "phonon-limited electrical resistivity", "method": {"name": "Harmonic phonons and their coupling to the electrons by linear response in PBEsol, with spin–orbit coupling, and then the Boltzmann equation, whose result our own script scales to the converged plasma energy", "program": "dft", "known_error": "In our tests on 16 heavy metals it gave 0.6 to 1.3 times the measured resistivities, and typically 0.85 times."}, "notes": ["The mesh of phonons stands for a supercell 11 Å wide. The electrons' smearing of 0.4 eV, with which the phonons were calculated, can hide a weak charge-density wave. For the sums over the Fermi surface, the phonons and their coupling were interpolated onto a much denser mesh.", "The wire is a square one along an edge of the cubic cell, whose walls scatter every electron diffusely. Wires in other directions may differ: in our two tests on cubic metals, they gave up to 7% more in NiAl, and about twice as much in ReO₃.", "In our tests on 19 superconductors, which were without spin–orbit coupling, λ in PBEsol missed the value inferred from experiment by a factor of 1.4 on average.", "It's in PBEsol since the DFT code's linear response in r²SCAN doesn't take spin–orbit coupling."], "caution": "Some of these results are doubtful; see the notes after them.", "structure": {"cell": {"a": 6.677}, "sites": [["Ba", "4a", 0.3634, 0.3634, 0.3634], ["Pt", "4a", 0.0944, 0.0944, 0.0944], ["Si", "4a", 0.6528, 0.6528, 0.6528]], "relaxed_in": "r²SCAN", "starting_structure": "a calculated one from the Materials Project"}, "values": {"resistivity_300K_microohm_cm": 43, "resistivity_rise_300K_percent_per_K": 0.37, "resistivity_77K_microohm_cm": 7.0, "resistivity_of_8nm_wire_along_best_of_three_axes_300K_microohm_cm": 91, "current_weighted_mean_free_path_300K_nm": 12, "drude_lifetime_300K_fs": 24, "electronic_thermal_conductivity_by_wiedemann_franz_300K_W_per_m_K": 17, "plasma_energy_eV": 2.2, "root_mean_square_fermi_speed_1e6_m_per_s": 0.44, "states_of_both_spins_at_fermi_level_per_eV_per_atom": 0.23, "electron_phonon_coupling_lambda": 0.19, "transport_electron_phonon_coupling": 0.18, "phonon_energy_below_which_half_of_the_transport_coupling_lies_meV": 12, "phonon_energy_below_which_half_of_the_resistivity_at_77K_lies_meV": 9.7}, "ground_state": {"method": "r²SCAN", "program": "dft", "energy_above_hull_meV_per_atom": 0, "magnetic_order": "none"}, "notes_on_the_results": {"notes": ["The values aren't for the structure given, but for the one to which it relaxes again in PBEsol without spin–orbit coupling, where its volume is 2.7% smaller.", "In μΩ cm, the resistivity is 1207 times the transport coupling, λ_tr, over the square of the plasma energy in eV, times 0.94 for how fully 300 K excites the phonons, and times 1.00 for the rest: the current favours the states that scatter least, and the bands change within kT of the Fermi level. The rise with temperature and the value at 77 K are by Ziman's formula, which at 77 K lay 10 to 80% above the full Boltzmann equation in our tests.", "The mean free path isn't scaled to the converged plasma energy, and its convergence with the mesh for the Fermi surface wasn't checked. With an eighth of the points on the mesh for the Fermi surface, the resistivity comes out 5% lower, and the wire's differs by 1%. That is usually mostly the coarser mesh's own error, and no error bar. The full mesh's density of states is within 3% of the converged one. The phonons' own mesh wasn't refined. At q = (0.5, 0, 0) and q = (0.5, 0.5, 0.5) in the reciprocal axes of the cell that is given, where a distortion would double the primitive cell, the phonons are merely interpolated, so an instability there could be missed."]}, "run_times": {"this_property": ["PBEsol single point, 2 runs (12 atoms): 7 s (32 k-points) and 23 s (432 k-points) on 4 vCPUs (AMD EPYC).", "PBEsol relaxation (12 atoms, 128 k-points, 4 steps): 17 s on 4 vCPUs (AMD EPYC).", "PBEsol+SOC DFPT electron–phonon coupling with its ground state, Boltzmann resistivity and Eliashberg equations (12 atoms, 108 k-points, 4-point q-mesh, 2,048-point fine k- and q-mesh): 6.5 h on 60 vCPUs (Intel Xeon).", "Together these used 391 vCPU-hours."]}}